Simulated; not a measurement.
{"series": "Reduction of Ti(IV) with 4 × L, at a net charge of 0, to Ti(III), with no proton", "what_changes": "the ligand L", "about": "These values are gathered from the members' own records, and the series may have further members that aren't given here. A pair of members is compared in the methods that have both. The methods disagree on it if two put it in opposite orders, each by more than any stated margin, and it's otherwise too close to tell if one is within that margin. Signs are counted likewise. A percentage is null where the mean size is within the margin. Agreement between methods doesn't show that they're right.", "quantities": [{"quantity": "standard potential against the hydrogen electrode, in V, with 12 outer waters", "methods_and_checks": ["Single points in def2-TZVPD and SMD water, with any CCSD(T) in a local approximation (DLPNO) and near its basis limit, on B3LYP-D4's structures and vibrations of the lowest forms that a learned potential proposed, at 25 °C. Any CCSD(T) has ωB97M-V's outer waters. All methods share their arrangements, which scatter by about 6 kJ/mol a solute, so small differences between members may be chance. Against 76 potentials that were measured, or follow from measured constants, ωB97M-V's values with 12 outer waters were 0.20 V off on average (34% of their mean size), with a mean error of +0.12. The other methods' average misses were: PBE0-D3(BJ) 0.19, r²SCAN-D4 0.31, CCSD(T) 0.08 (on 12). Between like-charged cases that differ only in the ion or the ligand, the 104 changes were off by 35% of their measured mean size, and 96% of the 83 of 0.2 V or more had the right sign. Within one oxidation state, the 46 changes were off by 14% of their measured mean size, and 100% of the 35 of 0.2 V or more had the right sign. The check of ωB97M-V, whose marks were 0.3 V, 50% and 85%, was passed."], "members": [{"member": "chloride", "note": "[TiCl₄(H₂O)₂] + e⁻ ⇌ [TiCl₄(H₂O)₂]⁻.", "ωB97M-V": 0.72, "PBE0-D3(BJ)": 0.46, "r²SCAN-D4": -0.1}, {"member": "fluoride", "note": "[TiF₄(H₂O)₂] + e⁻ ⇌ [TiF₄(H₂O)₂]⁻.", "ωB97M-V": 0.04, "PBE0-D3(BJ)": -0.15, "r²SCAN-D4": -0.62}], "agreement": {"margin": 0.05, "all methods": {"on_each_member's_sign": {"agree": 0, "disagree": 1, "too_close_to_tell": 1}, "on_each_pair's_order": {"agree": 1, "disagree": 0}}, "PBE0-D3(BJ) against ωB97M-V": {"on_each_member's_sign": {"agree": 1, "disagree": 0, "too_close_to_tell": 1}, "on_each_pair's_order": {"agree": 1, "disagree": 0}, "mean_difference": -0.225, "mean_absolute_difference_as_percent_of_the_mean_size": 59.2, "mean_absolute_difference_in_changes_between_members_as_percent_of_their_mean_size": 10.3}, "r²SCAN-D4 against ωB97M-V": {"on_each_member's_sign": {"agree": 0, "disagree": 1, "too_close_to_tell": 1}, "on_each_pair's_order": {"agree": 1, "disagree": 0}, "mean_difference": -0.74, "mean_absolute_difference_as_percent_of_the_mean_size": 194.7, "mean_absolute_difference_in_changes_between_members_as_percent_of_their_mean_size": 23.5}}}, {"quantity": "standard potential against the hydrogen electrode, in V, with no outer waters", "methods_and_checks": ["Single points in def2-TZVPD and SMD water, with any CCSD(T) in a local approximation (DLPNO) and near its basis limit, on B3LYP-D4's structures and vibrations of the lowest forms that a learned potential proposed, at 25 °C. Each species' form was chosen by ωB97M-V, allowing for outer waters, and so needn't be its lowest without them, or in another method. Against 76 potentials that were measured, or follow from measured constants, ωB97M-V's values with no outer waters were 0.47 V off on average (83% of their mean size), with a mean error of +0.43. The other methods' average misses were: PBE0-D3(BJ) 0.36, r²SCAN-D4 0.27, LC-ωPBE-D3(BJ) 0.44, CCSD(T) 0.29 (on 12). Between like-charged cases that differ only in the ion or the ligand, the 104 changes were off by 29% of their measured mean size, and 99% of the 83 of 0.2 V or more had the right sign. Within one oxidation state, the 46 changes were off by 18% of their measured mean size, and 100% of the 35 of 0.2 V or more had the right sign. The check of ωB97M-V, whose marks were 0.3 V, 50% and 85%, was missed."], "members": [{"member": "chloride", "note": "[TiCl₄(H₂O)₂] + e⁻ ⇌ [TiCl₄(H₂O)₂]⁻.", "ωB97M-V": 0.78, "PBE0-D3(BJ)": 0.32, "r²SCAN-D4": -0.15, "LC-ωPBE-D3(BJ)": 0.75}, {"member": "fluoride", "note": "[TiF₄(H₂O)₂] + e⁻ ⇌ [TiF₄(H₂O)₂]⁻.", "ωB97M-V": -0.33, "PBE0-D3(BJ)": -0.66, "r²SCAN-D4": -1.17, "LC-ωPBE-D3(BJ)": -0.42}], "agreement": {"margin": 0.05, "all methods": {"on_each_member's_sign": {"agree": 1, "disagree": 1}, "on_each_pair's_order": {"agree": 1, "disagree": 0}}, "PBE0-D3(BJ) against ωB97M-V": {"on_each_member's_sign": {"agree": 2, "disagree": 0}, "on_each_pair's_order": {"agree": 1, "disagree": 0}, "mean_difference": -0.395, "mean_absolute_difference_as_percent_of_the_mean_size": 71.2, "mean_absolute_difference_in_changes_between_members_as_percent_of_their_mean_size": 11.7}, "r²SCAN-D4 against ωB97M-V": {"on_each_member's_sign": {"agree": 1, "disagree": 1}, "on_each_pair's_order": {"agree": 1, "disagree": 0}, "mean_difference": -0.885, "mean_absolute_difference_as_percent_of_the_mean_size": 159.5, "mean_absolute_difference_in_changes_between_members_as_percent_of_their_mean_size": 8.1}, "LC-ωPBE-D3(BJ) against ωB97M-V": {"on_each_member's_sign": {"agree": 2, "disagree": 0}, "on_each_pair's_order": {"agree": 1, "disagree": 0}, "mean_difference": -0.06, "mean_absolute_difference_as_percent_of_the_mean_size": 10.8, "mean_absolute_difference_in_changes_between_members_as_percent_of_their_mean_size": 5.4}}}]}